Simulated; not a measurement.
{"formula": "Nb12WO33", "space_group": "C2", "property": "second-order optical susceptibility", "method": {"name": "r²SCAN perturbation theory to third order, for the electrons at low frequency with the ions held", "program": "The DFT code, with our own scripts for the figures over directions", "known_error": "In our tests on 17 crystals with gaps over 1.5 eV in r²SCAN, a main entry was typically 15% from the one measured with infrared light and at worst 3 times it, in NaNO₂, and small entries were far rougher."}, "notes": ["The response has local fields but no excitons, and keeps r²SCAN's own gap, which is about 2.5 eV on its k-mesh, though a mesh can miss the band edges.", "d is half of χ⁽²⁾, in Voigt's notation with x along a, y along b and z normal to both. Symmetry, and Kleinman's at low frequency, gives the entries that aren't listed, and all change sign in the inverted crystal.", "A powder's d is Kurtz and Perry's root mean square over orientations, which ignores phase matching. The largest d is a size, without its sign.", "Miller's ratio is the powder's d over the cube of the mean linear susceptibility.", "The values leave out spin–orbit coupling.", "The remaining notes are on the crystal's structure and ground state.", "The gap in r²SCAN is typically 20 to 30% too narrow, by our tests."], "values": {"powder_d_pm_per_V": 3.27, "largest_d_with_pump_and_harmonic_polarised_alike_pm_per_V": 6.67, "light_polarised_for_that_d": "along b", "d_pm_per_V": {"d22": 6.67, "d23": 1.48, "d16": 0.43, "d14": -0.17}, "refractive_indices_for_light_polarised": {"at θ = 71° from z and φ = 180° from x": 2.24, "along b": 2.247, "at θ = 19° from z and φ = 0° from x": 2.271}, "miller_ratio_pm_per_V": 0.048}, "structure": {"cell": {"a": 22.432, "b": 3.822, "c": 17.837, "beta": 123.4}, "sites": [["Nb", "4c", 0.035, 0.0085, 0.2867], ["Nb", "4c", 0.0828, -0.0323, 0.619], ["Nb", "4c", 0.1311, 0.5122, 0.2324], ["Nb", "4c", 0.1333, 0.9962, 0.9543], ["Nb", "4c", 0.2011, 0.0061, 0.5262], ["Nb", "4c", 0.248, 0.5003, 0.1375], ["W", "2a", 0, 0.2537, 0], ["O", "2b", 0, -0.0071, 0.5], ["O", "4c", 0.0241, 0.0035, 0.6735], ["O", "4c", 0.0338, 0.5079, 0.0986], ["O", "4c", 0.0496, 0.0037, 0.8442], ["O", "4c", 0.0496, 0.5077, 0.2708], ["O", "4c", 0.072, 1.0018, 0.0137], ["O", "4c", 0.0903, 0.494, 0.6313], ["O", "4c", 0.1055, 0.0087, 0.2316], ["O", "4c", 0.1223, 0.007, 0.4038], ["O", "4c", 0.1479, 0.0019, 0.5749], ["O", "4c", 0.1494, 0.5006, 0.9908], ["O", "4c", 0.1748, -0.0022, 0.7504], ["O", "4c", 0.1793, 0.5054, 0.1763], ["O", "4c", 0.1969, 0.0029, 0.9189], ["O", "4c", 0.2067, 0.5074, 0.349], ["O", "4c", 0.2218, 0.5063, 0.5195], ["O", "4c", 0.2243, 1.0013, 0.1029]], "relaxed_in": "r²SCAN", "starting_structure": "a calculated one from the Materials Project"}, "ground_state": {"method": "r²SCAN", "program": "dft", "energy_above_hull_meV_per_atom": 0, "magnetic_order": "none"}, "run_times": {"this_property": ["r²SCAN DFPT Raman tensors and χ⁽²⁾ with their ground state (46 atoms, 24 k-points, 162-point k-mesh for the density and further k-points of its own for the field's response): 9.6 min on 16 vCPUs (AMD EPYC)."]}}